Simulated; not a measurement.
{"formula": "RbLi2Be2F7", "space_group": "P2_1/c", "property": "electric field gradients and quadrupole couplings", "method": {"name": "r²SCAN", "program": "dft", "known_error": "In our tests on 74 crystals, 83 quadrupole couplings of various elements lay typically 10% from the measured ones, and within 25% four times in five, though small ones can be far off."}, "notes": ["The gradients are for atoms at rest. Vzz is the tensor's principal value of largest size. A coupling is the size of eQVzz/h, for the isotope's tabulated quadrupole moment Q (Stone, IAEA, INDC(NDS)-0833, 2021). A site's number counts its element's sites in the structure's order.", "The remaining notes are on the crystal's structure and ground state.", "The gap of a halide in r²SCAN is typically 25 to 35% too narrow, by our tests."], "caution": "Some of these results are doubtful; see the notes after them.", "structure": {"cell": {"a": 12.227, "b": 4.906, "c": 9.965, "beta": 90.7}, "sites": [["Rb", "4e", 0.2495, 0.2351, 0.1423], ["Li", "4e", -0.0002, 0.196, 0.3447], ["Li", "4e", 0.498, 0.2114, 0.3537], ["Be", "4e", 0.1291, 0.6946, 0.4083], ["Be", "4e", 0.3638, 0.7361, 0.3945], ["F", "4e", 0.0351, 0.6696, 0.8262], ["F", "4e", 0.1242, 0.727, 0.0567], ["F", "4e", 0.1236, 0.1156, 0.8905], ["F", "4e", 0.2412, 0.6998, 0.8489], ["F", "4e", 0.3799, 0.0728, 0.8902], ["F", "4e", 0.3847, 0.6511, 0.0353], ["F", "4e", 0.4383, 0.6159, 0.7926]], "relaxed_in": "r²SCAN", "starting_structure": "a calculated one from the Materials Project"}, "values": {"sites": {"Rb": {"Vzz_1e21_V_per_m2": -2.79, "asymmetry": 0.98, "isotope": "87Rb", "quadrupole_coupling_size_MHz": 9.02, "highest_NQR_line_MHz": 5.18}, "Li1": {"Vzz_1e21_V_per_m2": -0.077, "asymmetry": 0.48, "Vzz_axis": "at 25° to its shortest bond (to F)", "isotope": "7Li", "quadrupole_coupling_size_MHz": 0.074, "highest_NQR_line_MHz": 0.038}, "Li2": {"Vzz_1e21_V_per_m2": -0.092, "asymmetry": 0.37, "Vzz_axis": "at 22° to its shortest bond (to F)", "isotope": "7Li", "quadrupole_coupling_size_MHz": 0.089, "highest_NQR_line_MHz": 0.046}, "Be1": {"Vzz_1e21_V_per_m2": 0.186, "asymmetry": 0.72, "isotope": "9Be", "quadrupole_coupling_size_MHz": 0.238, "highest_NQR_line_MHz": 0.129}, "Be2": {"Vzz_1e21_V_per_m2": 0.22, "asymmetry": 0.59, "isotope": "9Be", "quadrupole_coupling_size_MHz": 0.277, "highest_NQR_line_MHz": 0.146}, "F1": {"Vzz_1e21_V_per_m2": 5.27, "asymmetry": 0.37}, "F2": {"Vzz_1e21_V_per_m2": 5.44, "asymmetry": 0.18}, "F3": {"Vzz_1e21_V_per_m2": 5.41, "asymmetry": 0.09}, "F4": {"Vzz_1e21_V_per_m2": 7.97, "asymmetry": 0.44}, "F5": {"Vzz_1e21_V_per_m2": 5.48, "asymmetry": 0.06}, "F6": {"Vzz_1e21_V_per_m2": 5.55, "asymmetry": 0.21}, "F7": {"Vzz_1e21_V_per_m2": 5.24, "asymmetry": 0.33}}}, "ground_state": {"method": "r²SCAN", "program": "dft", "energy_above_hull_meV_per_atom": 0, "magnetic_order": "none"}, "notes_on_the_results": {"notes": ["Where the asymmetry is near 1, Vzz's sign and axis say little."]}, "run_times": {"this_property": ["r²SCAN single point with electric field gradients (48 atoms, 72 k-points): 14 s on 16 vCPUs (AMD EPYC)."]}}